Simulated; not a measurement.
{"formula": "TiF", "space_group": "P3m1", "property": "Bader charges", "method": {"name": "r²SCAN+U+rVV10 (U = 1.4 eV on Ti), with Bader's analysis of the density", "program": "our DFT code", "known_error": "In our tests on over 100 crystals, our DFT code's and VASP's mean charges of an element differed by 0.01 e in the median, and by about 0.3 e at most, in perchlorates, where our DFT code's match a calculation with all the electrons."}, "notes": ["Sites are numbered by element in the order of the structure's list, and are given only where an element's atoms differ by 0.05 e or more.", "A Bader charge is not an oxidation state: in a salt it's usually smaller, and in an alloy it also counts how the atoms share the space.", "Our own script averages the atoms' charges, and gives any maximum of the density on a bond between two like atoms of a non-metal or metalloid to those atoms.", "Electrons between the atoms, as in an electride, count as an atom's unless the density has a maximum there.", "The remaining notes are on the crystal's structure and ground state.", "r²SCAN+U+rVV10 can choose the wrong magnetic order, or give one to a crystal that really has none.", "A U can give moments to a compound with one d electron that really has none, as it does the metal SrVO₃, and VO₂, whose ions really pair."], "caution": "The crystal's structure or ground state is in some doubt; see the notes after the results.", "structure": {"cell": {"a": 2.969, "c": 7.113}, "sites": [["Ti", "1a", 0, 0, 0], ["Ti", "1b", "1/3", "2/3", 0.3293], ["F", "1a", 0, 0, 0.5045], ["F", "1c", "2/3", "1/3", 0.8288]], "relaxed_in": "r²SCAN+U+rVV10 (U = 1.4 eV on Ti)", "starting_structure": "a calculated one from the Alexandria database"}, "values": {"mean_charges_e": {"Ti": 0.8, "F": -0.8}, "charges_of_unlike_sites_e": {"Ti1": 0.88, "Ti2": 0.72}, "mean_basin_volumes_Å3": {"Ti": 14.0, "F": 13.2}}, "ground_state": {"method": "r²SCAN+U+rVV10", "program": "our DFT code", "energy_above_hull_meV_per_atom": 319, "magnetic_order": "ferrimagnetic", "kind_of_order_is_decided_in_this_method": false}, "notes_on_the_results": {"notes": ["The remaining notes are on the crystal's structure and ground state.", "Another structure of this formula, one from Alexandria in space group C2/m, lies 35 meV per atom below the crystal.", "The lowest calculated mixture of competing phases rests on the fitted energy of Ti, with which that metal's compounds are usually off by 0.1 eV for each of its atoms, and seldom by over 0.3. Alloys and other metal-rich compounds of Ti are left out in r²SCAN+U+rVV10, and one of them might lower the mixture.", "Its opposed Ti moments are equal, as in an antiferromagnet, and it counts as ferrimagnetic only because no symmetry relates their sites.", "The crystal comes out as a metal with its U, which suits insulators: a U favours moments, and an order of charges or orbitals that would open a gap can be missed."]}, "run_times": {"this_property": ["Our DFT code, r²SCAN+U+rVV10 single point with Bader charges (4 atoms, 4,608 k-points, spin-polarised): 63 s on 16 vCPUs (Intel Xeon)."]}}